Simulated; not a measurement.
{"material": "amorphous Be₀.₈Ta₀.₂O₁.₁₁N₀.₁₂ on Ge", "family": "amorphous insulators on silicon, germanium and other cubic channels", "design": {"channel": "Ge", "host": "Be", "guest": "Ta", "share": 0.2, "nitrogen": 0.1}, "what": "one periodic stack of amorphous Be₀.₈Ta₀.₂O₁.₁₁N₀.₁₂ and Ge(001), with two interfaces", "formula": "Be60Ta15Ge88N11O97", "method": "A stack is periodic, with two abrupt interfaces on Ge(001), and has no native oxide, interlayer, hydrogen or fixed charge. The insulator has just enough extra anions to take the electrons of the faces' cut bonds. The insulator was melted and quenched between the faces by the learned potential PET-MAD, with every mass set to 25 u, under restraints that keep the channel whole, its back bonds free of anions, the anions apart and the film unpolarised. Then r²SCAN relaxed it for up to about eight steps at one k-point, with the channel's inner planes held, and lined up the two sides by the potentials at their atoms. The insulator's edges are medians over 6 cells of the glass alone, which PET-MAD quenched and r²SCAN relaxed. They are from PBE0 with 1/ε∞ of exact exchange, in one snapshot of PET-MAD's zero-point and 300 K vibrations. The channel's edges are HSE06's at r²SCAN's lattice, with the valence edge raised as spin–orbit coupling raises r²SCAN's. The code is our DFT code, but for the channel's lattice and spin–orbit shift and the glass's ε∞, which are VASP's.", "check_against_measurements": {"summary": "This method failed its check, against internal photoemission from one group on 12 channels and photoemission from seven groups on silicon. Between channels, a change in the insulator's conduction edge over the channel's valence edge was 0.68 eV off (root mean square), where 0.5 was allowed and predicting no change gives 0.70. A change of insulator was 0.69 eV off for electrons, against 0.64, and 0.87 for holes, against 0.92. Without silica, both were about twice as far off as predicting no change. Against internal photoemission, the conduction edges of insulators other than silica lay 0.5 eV too low on silicon, on average, and 0.5 eV too high on germanium. Barriers for holes were 0.7 eV too high on average, and Al₂O₃'s and HfO₂'s on silicon 0.9 to 2.3 eV too high. Nine of the alloy channels weren't compared, SiGe among them. The channel's gap, which the barrier for electrons subtracts, is unchecked, as are the density, the permittivity and the bonds.", "properties": {}}, "caveats": ["The potential feels no long-range field, and it sets where the ions near the interface end up, and so the interface's dipole. Melting eight pairs again in r²SCAN moved their mean barriers by up to 0.7 eV, and the standard errors leave that out.", "A stack has a gap if r²SCAN gives it over 0.3 eV at its one k-point. The others are averaged in, and the mean is unsound if they are the majority.", "By our own rule, a cell is partly crystallised if its cations' strongest Bragg peak is over half a perfect crystal's. Glassy ones have 0.15 to 0.4 of it, and some lie between.", "The hybrid's gaps of these glasses can miss those of real films by about 2 eV either way. Silica's is 9.9 eV against a measured 8.9 (Afanas'ev and Stesmans, 2000)."], "this_stack": {"electron_barrier_ev": 2.775, "hole_barrier_ev": 2.571, "r2scan_gap_at_one_k_point_ev": 0.378}, "mean_of_all_stacks": {"electron_barrier_ev": 2.541, "hole_barrier_ev": 2.804, "percent_with_a_gap": 90.0}, "partly_crystallised": false, "strongest_bragg_peak_of_the_cations": 0.121, "mean_atom_of_the_channel_faces": {"bonds_to_insulator_anions": 1.875, "bonds_to_insulator_cations": 0.0, "bonds_along_the_face": 0.125, "share_with_under_four_bonds": 0.0}, "largest_force_left_ev_angstrom": 0.067, "quench_ps": 15.0, "structure_from_learned_potential": {"lattice_angstrom": [[11.361, 0.0, 0.0], [0.0, 11.361, 0.0], [0.0, 0.0, 31.9]], "sites_fractional": [["Ge", 0.9743, 0.9608, 0.4446], ["Ge", 0.282, 0.2706, 0.4409], ["Ge", 0.0179, 0.5352, 0.4469], ["Ge", 0.2585, 0.7201, 0.4466], ["Ge", 0.5244, 0.0142, 0.4325], ["Ge", 0.7188, 0.2211, 0.4457], ["Ge", 0.4401, 0.4441, 0.4443], ["Ge", 0.749, 0.7663, 0.4448], ["Ge", 0.1206, 0.3753, 0.4042], ["Ge", 0.3764, 0.128, 0.3951], ["Ge", 0.1305, 0.8624, 0.4036], ["Ge", 0.3775, 0.6083, 0.3974], ["Ge", 0.6148, 0.3703, 0.4033], ["Ge", 0.8736, 0.1198, 0.4027], ["Ge", 0.633, 0.8725, 0.3925], ["Ge", 0.8693, 0.6286, 0.4018], ["Ge", 0.9982, 0.248, 0.3588], ["Ge", 0.2456, 0.9956, 0.3573], ["Ge", 0.0002, 0.7478, 0.3567], ["Ge", 0.2417, 0.4951, 0.3553], ["Ge", 0.5026, 0.2518, 0.3537], ["Ge", 0.7565, 0.004, 0.3538], ["Ge", 0.4986, 0.7443, 0.3555], ["Ge", 0.746, 0.4972, 0.359], ["Ge", 0.125, 0.125, 0.3116], ["Ge", 0.375, 0.375, 0.3116], ["Ge", 0.125, 0.625, 0.3116], ["Ge", 0.375, 0.875, 0.3116], ["Ge", 0.625, 0.125, 0.3116], ["Ge", 0.875, 0.375, 0.3116], ["Ge", 0.625, 0.625, 0.3116], ["Ge", 0.875, 0.875, 0.3116], ["Ge", 0.0, 0.0, 0.2671], ["Ge", 0.25, 0.25, 0.2671], ["Ge", 0.0, 0.5, 0.2671], ["Ge", 0.25, 0.75, 0.2671], ["Ge", 0.5, 0.0, 0.2671], ["Ge", 0.75, 0.25, 0.2671], ["Ge", 0.5, 0.5, 0.2671], ["Ge", 0.75, 0.75, 0.2671], ["Ge", 0.125, 0.375, 0.2226], ["Ge", 0.375, 0.125, 0.2226], ["Ge", 0.125, 0.875, 0.2226], ["Ge", 0.375, 0.625, 0.2226], ["Ge", 0.625, 0.375, 0.2226], ["Ge", 0.875, 0.125, 0.2226], ["Ge", 0.625, 0.875, 0.2226], ["Ge", 0.875, 0.625, 0.2226], ["Ge", 0.0, 0.25, 0.1781], ["Ge", 0.25, 0.0, 0.1781], ["Ge", 0.0, 0.75, 0.1781], ["Ge", 0.25, 0.5, 0.1781], ["Ge", 0.5, 0.25, 0.1781], ["Ge", 0.75, 0.0, 0.1781], ["Ge", 0.5, 0.75, 0.1781], ["Ge", 0.75, 0.5, 0.1781], ["Ge", 0.125, 0.125, 0.1335], ["Ge", 0.375, 0.375, 0.1335], ["Ge", 0.125, 0.625, 0.1335], ["Ge", 0.375, 0.875, 0.1335], ["Ge", 0.625, 0.125, 0.1335], ["Ge", 0.875, 0.375, 0.1335], ["Ge", 0.625, 0.625, 0.1335], ["Ge", 0.875, 0.875, 0.1335], ["Ge", 0.0019, 0.0033, 0.0885], ["Ge", 0.2533, 0.2508, 0.0878], ["Ge", 0.9986, 0.5079, 0.0896], ["Ge", 0.2524, 0.7505, 0.085], ["Ge", 0.5035, 0.0009, 0.0895], ["Ge", 0.7522, 0.248, 0.0886], ["Ge", 0.4987, 0.5074, 0.0873], ["Ge", 0.7488, 0.7508, 0.0883], ["Ge", 0.1362, 0.3959, 0.0477], ["Ge", 0.3947, 0.1347, 0.0443], ["Ge", 0.1263, 0.8846, 0.0424], ["Ge", 0.3894, 0.6387, 0.0369], ["Ge", 0.631, 0.3799, 0.0468], ["Ge", 0.89, 0.1378, 0.0434], ["Ge", 0.6276, 0.8798, 0.0443], ["Ge", 0.8902, 0.6456, 0.0439], ["Ge", 0.0119, 0.284, 0.0013], ["Ge", 0.2771, 0.9979, 0.0036], ["Ge", 0.9903, 0.785, 0.993], ["Ge", 0.2754, 0.4906, 0.9976], ["Ge", 0.4966, 0.2844, 0.9973], ["Ge", 0.7791, 0.9877, 0.0052], ["Ge", 0.4897, 0.7985, 0.9903], ["Ge", 0.7824, 0.4902, 0.0094], ["Be", 0.7701, 0.5804, 0.6182], ["O", 0.7367, 0.5232, 0.9565], ["O", 0.3014, 0.0789, 0.874], ["O", 0.6469, 0.2435, 0.681], ["O", 0.69, 0.5792, 0.7998], ["Be", 0.5466, 0.7068, 0.6501], ["O", 0.2519, 0.8096, 0.6002], ["O", 0.6532, 0.7212, 0.4853], ["O", 0.6318, 0.7552, 0.8559], ["Be", 0.4632, 0.4954, 0.7118], ["Be", 0.773, 0.9133, 0.6281], ["Be", 0.7477, 0.9456, 0.5518], ["O", 0.1567, 0.2813, 0.746], ["Be", 0.944, 0.8211, 0.5839], ["O", 0.4846, 0.0561, 0.6793], ["O", 0.7909, 0.0633, 0.5322], ["Be", 0.6091, 0.9561, 0.9313], ["N", 0.6272, 0.0988, 0.4629], ["O", 0.8951, 0.3898, 0.9852], ["O", 0.1223, 0.6068, 0.596], ["N", 0.2378, 0.2969, 0.5693], ["O", 0.2686, 0.0516, 0.7265], ["O", 0.4606, 0.8951, 0.4612], ["Be", 0.2256, 0.0825, 0.8334], ["O", 0.0045, 0.6346, 0.8434], ["Be", 0.143, 0.9063, 0.8117], ["Ta", 0.8693, 0.2105, 0.5346], ["Be", 0.553, 0.7826, 0.8936], ["Be", 0.3033, 0.7471, 0.6482], ["Be", 0.58, 0.9411, 0.7716], ["N", 0.1505, 0.4156, 0.6518], ["Be", 0.7191, 0.695, 0.8244], ["O", 0.613, 0.3985, 0.7475], ["O", 0.7862, 0.8606, 0.6719], ["O", 0.1457, 0.6168, 0.4606], ["Be", 0.6803, 0.5328, 0.6731], ["O", 0.707, 0.1606, 0.8565], ["O", 0.2529, 0.078, 0.9542], ["O", 0.2156, 0.4885, 0.8658], ["Be", 0.3953, 0.6037, 0.5205], ["Be", 0.5304, 0.7314, 0.7338], ["N", 0.3621, 0.8848, 0.9757], ["Be", 0.2306, 0.9292, 0.7062], ["O", 0.0373, 0.3897, 0.8126], ["O", 0.4763, 0.2504, 0.8654], ["O", 0.986, 0.4424, 0.9087], ["Be", 0.8927, 0.0624, 0.7365], ["O", 0.0778, 0.1379, 0.6814], ["Be", 0.7879, 0.8724, 0.784], ["O", 0.5372, 0.3059, 0.9457], ["Be", 0.4548, 0.3351, 0.9097], ["Ta", 0.6632, 0.0832, 0.6794], ["O", 0.9392, 0.2779, 0.6442], ["Be", 0.4222, 0.6458, 0.5866], ["O", 0.0558, 0.012, 0.4857], ["Ta", 0.6647, 0.3543, 0.5461], ["Be", 0.1103, 0.1315, 0.4958], ["Be", 0.1752, 0.164, 0.7159], ["N", 0.0291, 0.2194, 0.5226], ["O", 0.7053, 0.0459, 0.9598], ["O", 0.9542, 0.1589, 0.7617], ["O", 0.7928, 0.4644, 0.6469], ["N", 0.2827, 0.9037, 0.8004], ["Be", 0.8126, 0.6709, 0.7362], ["O", 0.5107, 0.8067, 0.7733], ["Ta", 0.9943, 0.5874, 0.5529], ["O", 0.4946, 0.0215, 0.9211], ["Be", 0.6403, 0.0803, 0.5154], ["O", 0.4694, 0.0238, 0.7744], ["Be", 0.4713, 0.3815, 0.8435], ["O", 0.6085, 0.3776, 0.8289], ["Be", 0.8384, 0.3488, 0.6255], ["Be", 0.0102, 0.8477, 0.7535], ["N", 0.8031, 0.3149, 0.5773], ["O", 0.3367, 0.5553, 0.5643], ["O", 0.821, 0.8752, 0.5839], ["O", 0.2919, 0.1622, 0.7992], ["O", 0.4352, 0.2202, 0.7377], ["O", 0.8412, 0.1033, 0.6934], ["O", 0.7882, 0.2607, 0.9242], ["Be", 0.5075, 0.2064, 0.5766], ["O", 0.5571, 0.4494, 0.6739], ["O", 0.0531, 0.8192, 0.7966], ["O", 0.205, 0.864, 0.905], ["O", 0.3452, 0.4213, 0.7178], ["O", 0.4098, 0.1249, 0.5888], ["O", 0.3684, 0.9296, 0.5426], ["Be", 0.9464, 0.1655, 0.6712], ["Be", 0.8434, 0.8436, 0.7166], ["O", 0.9794, 0.5877, 0.6683], ["O", 0.0419, 0.7336, 0.9463], ["O", 0.2293, 0.1766, 0.4789], ["Be", 0.0141, 0.9834, 0.8656], ["O", 0.7038, 0.949, 0.892], ["Ta", 0.0504, 0.7456, 0.6777], ["O", 0.8904, 0.9336, 0.7504], ["O", 0.5495, 0.3369, 0.5928], ["O", 0.4228, 0.4576, 0.8825], ["O", 0.809, 0.3431, 0.7831], ["O", 0.6704, 0.5119, 0.5342], ["Be", 0.6959, 0.481, 0.8326], ["Ta", 0.4864, 0.8387, 0.5176], ["O", 0.776, 0.4749, 0.871], ["Be", 0.511, 0.1456, 0.7684], ["O", 0.9306, 0.0708, 0.8898], ["O", 0.2137, 0.0767, 0.6116], ["Be", 0.6713, 0.8482, 0.7029], ["Be", 0.3321, 0.0249, 0.7743], ["O", 0.0917, 0.2477, 0.9571], ["Be", 0.1147, 0.5535, 0.6567], ["O", 0.6624, 0.6367, 0.6398], ["Be", 0.694, 0.8821, 0.8489], ["O", 0.105, 0.8755, 0.7145], ["Ta", 0.3977, 0.7975, 0.8183], ["O", 0.6176, 0.9407, 0.5322], ["O", 0.6208, 0.192, 0.7901], ["Be", 0.1294, 0.7497, 0.5928], ["Ta", 0.3421, 0.9549, 0.6008], ["Ta", 0.3131, 0.3083, 0.7653], ["O", 0.5768, 0.8088, 0.9419], ["O", 0.7308, 0.7789, 0.7411], ["O", 0.8792, 0.8912, 0.9792], ["Be", 0.6061, 0.3502, 0.704], ["N", 0.1928, 0.6727, 0.6705], ["O", 0.3421, 0.7199, 0.4935], ["Ta", 0.2325, 0.4449, 0.5957], ["Be", 0.2871, 0.1793, 0.5879], ["Be", 0.6669, 0.3255, 0.7835], ["O", 0.0755, 0.4375, 0.5561], ["O", 0.3665, 0.4076, 0.8086], ["N", 0.7687, 0.2915, 0.4945], ["O", 0.3041, 0.2858, 0.9134], ["Ta", 0.9586, 0.3187, 0.7652], ["Be", 0.2895, 0.436, 0.9073], ["O", 0.3205, 0.8819, 0.672], ["O", 0.1046, 0.0251, 0.833], ["Be", 0.2833, 0.367, 0.673], ["O", 0.9577, 0.3958, 0.7115], ["Ta", 0.781, 0.0965, 0.905], ["O", 0.0267, 0.7551, 0.551], ["O", 0.4834, 0.9047, 0.62], ["O", 0.3653, 0.408, 0.6337], ["N", 0.6887, 0.9558, 0.8057], ["O", 0.3473, 0.6451, 0.8227], ["Be", 0.2152, 0.2111, 0.944], ["Be", 0.9661, 0.7743, 0.8329], ["Be", 0.0308, 0.3564, 0.6684], ["O", 0.6989, 0.0298, 0.6261], ["Be", 0.1136, 0.3096, 0.5459], ["O", 0.025, 0.8143, 0.6235], ["Ta", 0.3402, 0.9547, 0.9154], ["O", 0.8587, 0.5992, 0.5829], ["Be", 0.1829, 0.1465, 0.6511], ["Be", 0.8786, 0.5041, 0.6888], ["O", 0.3575, 0.3561, 0.0017], ["Be", 0.4605, 0.914, 0.671], ["O", 0.5272, 0.5987, 0.7331], ["Be", 0.3615, 0.1951, 0.8815], ["O", 0.8622, 0.8628, 0.4646], ["O", 0.5858, 0.1943, 0.5378], ["Be", 0.0793, 0.811, 0.9082], ["O", 0.936, 0.7352, 0.727], ["Ta", 0.8245, 0.4191, 0.9219], ["Be", 0.3382, 0.5208, 0.8432], ["O", 0.5453, 0.7995, 0.6889], ["Ta", 0.0544, 0.4932, 0.8582], ["O", 0.4633, 0.5076, 0.4931], ["O", 0.431, 0.8359, 0.877], ["Be", 0.6014, 0.2428, 0.8438], ["N", 0.506, 0.692, 0.5469], ["O", 0.9933, 0.8526, 0.8738], ["O", 0.8291, 0.7729, 0.8161], ["O", 0.9498, 0.5456, 0.4967], ["Be", 0.3798, 0.1303, 0.7004], ["Be", 0.6871, 0.0891, 0.8143], ["O", 0.2501, 0.5088, 0.9452], ["Be", 0.4974, 0.3998, 0.6323], ["O", 0.2809, 0.216, 0.6769], ["Be", 0.6393, 0.5351, 0.7554], ["Be", 0.6126, 0.6276, 0.52], ["O", 0.4235, 0.6764, 0.6333], ["O", 0.7662, 0.5581, 0.7153], ["O", 0.6495, 0.9755, 0.7245]]}, "structure_after_r2scan": {"lattice_angstrom": [[11.361, 0.0, 0.0], [0.0, 11.361, 0.0], [0.0, 0.0, 31.9]], "sites_fractional": [["Ge", 0.9676, 0.957, 0.4486], ["Ge", 0.2714, 0.2659, 0.4429], ["Ge", 0.0098, 0.5347, 0.4486], ["Ge", 0.2502, 0.7139, 0.4485], ["Ge", 0.5153, 0.0073, 0.4343], ["Ge", 0.7065, 0.2137, 0.4478], ["Ge", 0.4297, 0.4375, 0.4472], ["Ge", 0.7408, 0.7649, 0.4487], ["Ge", 0.1153, 0.374, 0.405], ["Ge", 0.3693, 0.1252, 0.3967], ["Ge", 0.1248, 0.8614, 0.405], ["Ge", 0.3751, 0.6065, 0.399], ["Ge", 0.6086, 0.3688, 0.4046], ["Ge", 0.8691, 0.1173, 0.4046], ["Ge", 0.6288, 0.8688, 0.394], ["Ge", 0.8624, 0.6279, 0.4032], ["Ge", 0.9945, 0.2462, 0.3592], ["Ge", 0.2425, 0.9927, 0.3577], ["Ge", 0.9966, 0.7461, 0.3579], ["Ge", 0.24, 0.494, 0.3564], ["Ge", 0.4984, 0.248, 0.3551], ["Ge", 0.7533, 0.0006, 0.3553], ["Ge", 0.4955, 0.7418, 0.356], ["Ge", 0.7427, 0.4942, 0.3593], ["Ge", 0.125, 0.125, 0.3116], ["Ge", 0.375, 0.375, 0.3116], ["Ge", 0.125, 0.625, 0.3116], ["Ge", 0.375, 0.875, 0.3116], ["Ge", 0.625, 0.125, 0.3116], ["Ge", 0.875, 0.375, 0.3116], ["Ge", 0.625, 0.625, 0.3116], ["Ge", 0.875, 0.875, 0.3116], ["Ge", 0.0, 0.0, 0.2671], ["Ge", 0.25, 0.25, 0.2671], ["Ge", 0.0, 0.5, 0.2671], ["Ge", 0.25, 0.75, 0.2671], ["Ge", 0.5, 0.0, 0.2671], ["Ge", 0.75, 0.25, 0.2671], ["Ge", 0.5, 0.5, 0.2671], ["Ge", 0.75, 0.75, 0.2671], ["Ge", 0.125, 0.375, 0.2226], ["Ge", 0.375, 0.125, 0.2226], ["Ge", 0.125, 0.875, 0.2226], ["Ge", 0.375, 0.625, 0.2226], ["Ge", 0.625, 0.375, 0.2226], ["Ge", 0.875, 0.125, 0.2226], ["Ge", 0.625, 0.875, 0.2226], ["Ge", 0.875, 0.625, 0.2226], ["Ge", 0.0, 0.25, 0.1781], ["Ge", 0.25, 0.0, 0.1781], ["Ge", 0.0, 0.75, 0.1781], ["Ge", 0.25, 0.5, 0.1781], ["Ge", 0.5, 0.25, 0.1781], ["Ge", 0.75, 0.0, 0.1781], ["Ge", 0.5, 0.75, 0.1781], ["Ge", 0.75, 0.5, 0.1781], ["Ge", 0.125, 0.125, 0.1335], ["Ge", 0.375, 0.375, 0.1335], ["Ge", 0.125, 0.625, 0.1335], ["Ge", 0.375, 0.875, 0.1335], ["Ge", 0.625, 0.125, 0.1335], ["Ge", 0.875, 0.375, 0.1335], ["Ge", 0.625, 0.625, 0.1335], ["Ge", 0.875, 0.875, 0.1335], ["Ge", 0.0002, 0.0032, 0.0895], ["Ge", 0.2521, 0.2515, 0.0886], ["Ge", 0.9968, 0.5068, 0.0905], ["Ge", 0.2519, 0.7514, 0.086], ["Ge", 0.5024, 0.0006, 0.09], ["Ge", 0.7513, 0.2489, 0.0891], ["Ge", 0.4982, 0.5069, 0.0874], ["Ge", 0.7481, 0.7491, 0.0889], ["Ge", 0.1304, 0.3922, 0.0486], ["Ge", 0.3907, 0.1335, 0.0451], ["Ge", 0.1248, 0.8843, 0.0438], ["Ge", 0.3841, 0.637, 0.0374], ["Ge", 0.6282, 0.3774, 0.0461], ["Ge", 0.8845, 0.1342, 0.0439], ["Ge", 0.6237, 0.8755, 0.0451], ["Ge", 0.8851, 0.6392, 0.0441], ["Ge", 0.0057, 0.2785, 0.0037], ["Ge", 0.2751, 0.9961, 0.0054], ["Ge", 0.9873, 0.7809, 0.9973], ["Ge", 0.2682, 0.4888, 0.9995], ["Ge", 0.4883, 0.2851, 0.9981], ["Ge", 0.7735, 0.9834, 0.0074], ["Ge", 0.4845, 0.7951, 0.992], ["Ge", 0.7779, 0.4862, 0.0079], ["Be", 0.747, 0.5715, 0.6184], ["O", 0.7367, 0.5153, 0.954], ["O", 0.2951, 0.0766, 0.8766], ["O", 0.6211, 0.2321, 0.6809], ["O", 0.7127, 0.5739, 0.7948], ["Be", 0.5242, 0.6989, 0.6518], ["O", 0.2272, 0.809, 0.605], ["O", 0.6429, 0.7218, 0.4901], ["O", 0.6165, 0.7318, 0.8577], ["Be", 0.4392, 0.488, 0.713], ["Be", 0.7527, 0.8956, 0.6331], ["Be", 0.7273, 0.9412, 0.5574], ["O", 0.13, 0.2719, 0.7493], ["Be", 0.9243, 0.8143, 0.5888], ["O", 0.4581, 0.0461, 0.6836], ["O", 0.773, 0.0567, 0.5367], ["Be", 0.6058, 0.9365, 0.9312], ["N", 0.6172, 0.0906, 0.4656], ["O", 0.8871, 0.3803, 0.9867], ["O", 0.0986, 0.6002, 0.6013], ["N", 0.2143, 0.2903, 0.5725], ["O", 0.2435, 0.0442, 0.7308], ["O", 0.4494, 0.8874, 0.4618], ["Be", 0.2132, 0.0764, 0.8371], ["O", 0.9857, 0.6352, 0.8497], ["Be", 0.1236, 0.9035, 0.8164], ["Ta", 0.85, 0.2048, 0.5366], ["Be", 0.5386, 0.7655, 0.8943], ["Be", 0.2804, 0.7397, 0.6554], ["Be", 0.5571, 0.9334, 0.774], ["N", 0.1255, 0.4096, 0.6537], ["Be", 0.7085, 0.6814, 0.8269], ["O", 0.5994, 0.386, 0.7478], ["O", 0.7689, 0.8415, 0.6767], ["O", 0.1361, 0.6158, 0.464], ["Be", 0.6561, 0.5247, 0.6728], ["O", 0.688, 0.1521, 0.859], ["O", 0.2534, 0.0762, 0.9564], ["O", 0.19, 0.4797, 0.867], ["Be", 0.383, 0.5933, 0.5238], ["Be", 0.5061, 0.7198, 0.7355], ["N", 0.3587, 0.8834, 0.9779], ["Be", 0.2081, 0.9165, 0.713], ["O", 0.0178, 0.3891, 0.8122], ["O", 0.4646, 0.2545, 0.8661], ["O", 0.9882, 0.4328, 0.9152], ["Be", 0.8656, 0.0513, 0.7383], ["O", 0.0526, 0.1296, 0.684], ["Be", 0.7635, 0.8682, 0.7862], ["O", 0.5219, 0.3118, 0.9463], ["Be", 0.4386, 0.3381, 0.9098], ["Ta", 0.636, 0.071, 0.6811], ["O", 0.9138, 0.2691, 0.6464], ["Be", 0.3996, 0.642, 0.5897], ["O", 0.0494, 0.0076, 0.4896], ["Ta", 0.6442, 0.3498, 0.5469], ["Be", 0.0967, 0.1317, 0.4984], ["Be", 0.151, 0.1563, 0.7182], ["N", 0.0096, 0.2159, 0.5249], ["O", 0.697, 0.0345, 0.9614], ["O", 0.9188, 0.1538, 0.7644], ["O", 0.7683, 0.4562, 0.648], ["N", 0.2629, 0.9007, 0.8053], ["Be", 0.7819, 0.6502, 0.7484], ["O", 0.4852, 0.7985, 0.7743], ["Ta", 0.9765, 0.5852, 0.5546], ["O", 0.4937, 0.0072, 0.9214], ["Be", 0.6245, 0.0737, 0.5183], ["O", 0.4479, 0.0186, 0.7772], ["Be", 0.4644, 0.3881, 0.8438], ["O", 0.6061, 0.3801, 0.8308], ["Be", 0.8143, 0.3406, 0.6269], ["Be", 0.9867, 0.837, 0.7586], ["N", 0.7802, 0.3081, 0.5788], ["O", 0.3162, 0.5521, 0.5669], ["O", 0.8004, 0.8655, 0.5883], ["O", 0.2721, 0.1602, 0.8031], ["O", 0.4119, 0.2143, 0.7408], ["O", 0.8161, 0.0918, 0.6948], ["O", 0.778, 0.2525, 0.9264], ["Be", 0.4839, 0.2041, 0.5761], ["O", 0.5333, 0.441, 0.6753], ["O", 0.0302, 0.819, 0.8025], ["O", 0.1994, 0.8601, 0.9092], ["O", 0.3206, 0.4149, 0.7198], ["O", 0.3883, 0.1203, 0.5889], ["O", 0.3529, 0.9192, 0.5421], ["Be", 0.9209, 0.1556, 0.6729], ["Be", 0.8224, 0.8224, 0.7218], ["O", 0.9519, 0.5812, 0.6706], ["O", 0.0413, 0.7279, 0.9512], ["O", 0.216, 0.1813, 0.4831], ["Be", 0.0022, 0.9808, 0.8713], ["O", 0.7029, 0.9322, 0.8934], ["Ta", 0.0248, 0.7358, 0.6834], ["O", 0.8672, 0.923, 0.7534], ["O", 0.5259, 0.3325, 0.5933], ["O", 0.4041, 0.4589, 0.8826], ["O", 0.7915, 0.3501, 0.789], ["O", 0.6542, 0.5097, 0.5389], ["Be", 0.733, 0.4518, 0.8227], ["Ta", 0.4752, 0.8294, 0.5183], ["O", 0.8125, 0.4544, 0.8649], ["Be", 0.4888, 0.1407, 0.7714], ["O", 0.9182, 0.0692, 0.8937], ["O", 0.1936, 0.0699, 0.6141], ["Be", 0.6521, 0.8362, 0.7067], ["Be", 0.3113, 0.0178, 0.7769], ["O", 0.086, 0.2369, 0.9605], ["Be", 0.086, 0.5492, 0.6555], ["O", 0.6375, 0.6274, 0.6394], ["Be", 0.694, 0.8616, 0.8495], ["O", 0.0808, 0.8652, 0.7203], ["Ta", 0.3773, 0.7898, 0.8201], ["O", 0.5992, 0.9367, 0.536], ["O", 0.6006, 0.1861, 0.7929], ["Be", 0.1065, 0.7444, 0.5985], ["Ta", 0.3192, 0.9496, 0.5988], ["Ta", 0.2903, 0.3034, 0.7676], ["O", 0.5684, 0.7948, 0.9429], ["O", 0.709, 0.7695, 0.7471], ["O", 0.8754, 0.8857, 0.9841], ["Be", 0.5843, 0.3397, 0.704], ["N", 0.1662, 0.6638, 0.6755], ["O", 0.335, 0.7105, 0.4952], ["Ta", 0.2113, 0.4385, 0.5982], ["Be", 0.2652, 0.1733, 0.5903], ["Be", 0.6485, 0.3168, 0.7846], ["O", 0.0627, 0.4377, 0.5558], ["O", 0.3524, 0.4035, 0.8092], ["N", 0.7507, 0.2878, 0.4967], ["O", 0.2907, 0.2843, 0.914], ["Ta", 0.9406, 0.3123, 0.7663], ["Be", 0.2697, 0.4341, 0.9074], ["O", 0.3002, 0.861, 0.6832], ["O", 0.0912, 0.0228, 0.8387], ["Be", 0.2575, 0.3602, 0.6752], ["O", 0.9311, 0.3887, 0.7133], ["Ta", 0.7657, 0.0863, 0.9062], ["O", 0.0092, 0.7521, 0.5558], ["O", 0.45, 0.898, 0.6243], ["O", 0.3419, 0.3981, 0.6364], ["N", 0.6626, 0.9462, 0.809], ["O", 0.3211, 0.6399, 0.8245], ["Be", 0.2082, 0.2049, 0.9447], ["Be", 0.9484, 0.7746, 0.8398], ["Be", 0.0057, 0.3493, 0.6698], ["O", 0.6712, 0.0072, 0.6296], ["Be", 0.0944, 0.3072, 0.5469], ["O", 0.0024, 0.8075, 0.629], ["Ta", 0.3363, 0.9503, 0.9162], ["O", 0.8408, 0.5913, 0.5846], ["Be", 0.1584, 0.1384, 0.6535], ["Be", 0.8518, 0.4994, 0.69], ["O", 0.3523, 0.3573, 0.0072], ["Be", 0.4316, 0.9033, 0.6753], ["O", 0.5064, 0.5864, 0.7367], ["Be", 0.3483, 0.1979, 0.8804], ["O", 0.8526, 0.8625, 0.4683], ["O", 0.5662, 0.1885, 0.5386], ["Be", 0.0747, 0.8057, 0.9128], ["O", 0.914, 0.7178, 0.7352], ["Ta", 0.8249, 0.4071, 0.9214], ["Be", 0.3124, 0.5136, 0.8439], ["O", 0.5272, 0.7878, 0.6913], ["Ta", 0.0255, 0.4877, 0.8602], ["O", 0.4451, 0.4903, 0.4978], ["O", 0.4187, 0.825, 0.8786], ["Be", 0.5901, 0.2434, 0.8454], ["N", 0.4897, 0.6858, 0.5504], ["O", 0.9845, 0.8502, 0.8805], ["O", 0.8064, 0.7807, 0.8252], ["O", 0.9352, 0.5484, 0.4975], ["Be", 0.3542, 0.1216, 0.7039], ["Be", 0.6622, 0.0791, 0.8175], ["O", 0.2436, 0.5053, 0.9472], ["Be", 0.4739, 0.3917, 0.6334], ["O", 0.2547, 0.2078, 0.6806], ["Be", 0.6291, 0.523, 0.752], ["Be", 0.6038, 0.6284, 0.5256], ["O", 0.3985, 0.6693, 0.6369], ["O", 0.7376, 0.5521, 0.7157], ["O", 0.6281, 0.9656, 0.727]]}, "definitions": "The barrier for holes is the channel's valence edge less the insulator's, and that for electrons is the insulator's conduction edge less the channel's. By our own rule, the glass's valence edge passes over one filled level for every 20 anions, which in oxides usually puts it 0.2 to 0.7 eV under the highest, and with nitrogen can put it further. Its conduction edge passes over up to as many empty levels that are spread over fewer than ten atoms.", "run_times": ["r²SCAN and HSE06 on the channel's crystal in our DFT code (8 atoms): 44 s on 16 vCPUs (Intel Xeon).", "melt, quench and vibrations of the glass with PET-MAD, 6 runs (134 atoms): 3,016 to 3,770 s each on 4 vCPUs (AMD EPYC).", "r²SCAN relaxation of the glass in our DFT code, 6 runs (134 atoms): 160 to 392 s each on 16 vCPUs (AMD EPYC, Intel Xeon).", "levels of the glass in our DFT code, once with HSE06 and twice with dielectric-dependent PBE0, 6 runs (134 atoms): 211 to 524 s each on 16 vCPUs (AMD EPYC, Intel Xeon).", "melt and quench of the insulator on the channel with PET-MAD, 10 runs (271 atoms): 754 to 2,541 s each on 16 vCPUs (AMD EPYC, Intel Xeon).", "r²SCAN relaxation of the stack in our DFT code, 10 runs (271 atoms): 244 to 403 s each on 16 vCPUs (AMD EPYC, Intel Xeon)."]}